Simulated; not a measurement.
{"formula": "NiTeI2", "space_group": "P2_1/m", "property": "magnetic ordering temperature, exchange couplings and magnons", "method": {"name": "r²SCAN+U+rVV10 (U = 2.4 eV on Ni) fit to collinear orders' energies, with a classical Monte Carlo", "program": "The DFT code and UppASD 6.0.2", "known_error": "On oxides and fluorides with a U it was mostly too low, and came within a quarter of the measured ordering temperature for 7 of 9 in our first test but only 1 of 11 in a second, where it gave 0.1 to 2 times the measured one, and it was far too high for a ferromagnetic iodide."}, "notes": ["The couplings are from the energies of collinear orders, with the relaxed crystal held. 17 runs were made, in cells of up to 32 atoms. The k-meshes have 20 to 84 points.", "The Curie–Weiss temperature is much rougher than an ordering temperature, and can have the wrong sign where couplings compete.", "With the same couplings, quantum spins S would have mean-field and Curie–Weiss temperatures (S + 1)/S times as large as these classical ones.", "With a U the couplings and magnons may still be too strong. Classical spins order too low, which can hide that in the temperature.", "The values leave out spin–orbit coupling.", "The remaining notes are on the crystal's structure and ground state.", "In our tests on five chlorides and bromides, the gap in r²SCAN with a U was up to 1.5 eV too narrow.", "r²SCAN+U+rVV10 can choose the wrong magnetic order, or give one to a crystal that really has none."], "caution": "Some of these results are doubtful; see the notes after them.", "values": {"neel_temperature_K": null}, "structure": {"cell": {"a": 6.918, "b": 4.078, "c": 9.554, "beta": 102.26}, "sites": [["Ni", "2e", 0.2365, 0.25, 0.0022], ["Te", "2e", 0.6223, 0.25, 0.1318], ["I", "2e", 0.7324, 0.25, 0.4226], ["I", "2e", 0.8727, 0.25, 0.8286]], "relaxed_in": "r²SCAN+U+rVV10 (U = 2.4 eV on Ni)", "starting_structure": "a guess, made by putting other elements into another crystal's structure, and relaxing or resizing it with learned potentials"}, "ground_state": {"method": "r²SCAN+U+rVV10", "program": "dft", "energy_above_hull_meV_per_atom": 138, "magnetic_order": "antiferromagnetic"}, "notes_on_the_results": {"notes": ["The fit is too poor for any of the figures below to be given as a value. Such a misfit comes from couplings of more than two spins, from orbitals that are filled differently in different orders, or from longer couplings than could be fitted.", "They are fitted to E = −Σ J e·e over pairs of unit vectors, so a positive J favours parallel spins. There are 7 couplings, out to 9.6 Å, which take in those of longer bonds. Of the couplings, 4 are too small to tell from none, and taken as none. The fit misses the energies by 6.5 meV per spin, where those energies span 86 meV per spin. The spins are Ni 1.9 μB, by the orders' net moments.", "The chief couplings in meV, each with the first atom's number of such neighbours and how their spins lie: Ni–Ni −12.6 (2 at 4.08 Å, parallel), −30.1 (2 at 4.19 Å, opposed), −8.5 (2 at 7.13 Å, opposed).", "All of one atom's couplings add up to: Ni +52.0 meV. In such a sum each counts as positive where it favours this order. In the model, parallel spins lie 77 meV per spin above this order, with the structure held.", "In the model this order is stable against every small turn, so no spiral, canting or other order lies lower.", "In a classical Monte Carlo (UppASD) it orders at 6.2 K, against 201 K in mean field. Its couplings of over a twentieth of the strongest join the spins only into chains. The Monte Carlo's figure then rests on what little holds the order together, and on the shape of the sample that was simulated, so it isn't given as a value. Whether and where the real crystal orders would also depend on quantum fluctuations and on the anisotropy, which is left out. The Curie–Weiss temperature is −396 K for these classical spins.", "Magnons, by UppASD's linear spin-wave theory without anisotropy: their band is 44 meV wide, and long waves travel at 30 km/s in the fastest direction. The long waves' speed in the slowest direction couldn't be settled.", "The remaining notes are on the crystal's structure and ground state.", "The crystal's relaxation began in space group P-1 with 8 atoms in the primitive cell, and ended within 0.03 Å of the higher symmetry of space group P2_1/m.", "The ground state's band edges weren't searched for again with spin–orbit coupling, so its gap with that may be too wide."]}, "run_times": {"this_property": ["r²SCAN+U+rVV10 single point, 17 runs (spin-polarised): from 13 s (16 atoms, 36 k-points) to 89 s (32 atoms, 3×3×3 k-mesh) on 16 vCPUs, summing to 11 min.", "UppASD, classical Heisenberg Monte Carlo temperature scan with the model's ground state and spin waves (4 spins and 12 couplings per cell, supercells of some thousands of spins): 24 s on 16 vCPUs (AMD EPYC).", "Together these used 3.1 vCPU-hours."]}}